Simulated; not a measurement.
{"formula": "BaPt2P3", "space_group": "P2_1/c", "property": "Seebeck coefficient against doping and temperature", "of": {"carriers": "electrons"}, "method": {"name": "Boltzmann equation at a constant relaxation time, on HSE06's bands with spin–orbit coupling, as our own script fitted them to its levels and r²SCAN's", "program": "The DFT code and BoltzTraP2 26.3.1", "known_error": "In our tests on 16 doped crystals with gaps under 1 eV in r²SCAN, it missed 66 measured coefficients by 20 μV/K in the median, and nine in ten by under 70. Our checks add no k-points between the lines that a note describes, so a value can occasionally be off by several times what they show, above all where many bands cross near an edge, as in a supercell."}, "notes": ["The undoped values hang on the gap, and the coefficient above all on the assumption that electrons and holes have the same relaxation time. At 300 K they hold only for a perfect crystal, since a real one's defects can outnumber so few carriers.", "Each mass is that of one parabolic band with as many electrons and the same conductivity or Seebeck coefficient. Those are of the electrons alone, and count the undoped crystal's own among them.", "The values without an axis are for grains of all orientations side by side. In so low a symmetry the axes are the conductivity's principal ones, which are found anew at each doping and temperature.", "While one sign of carrier conducts, the coefficient depends on how the relaxation time changes with energy, and not on its length. The second set of values has scattering in proportion to the density of states, which in doped crystals missed measurements by more, nearly always falling short, and sometimes had the wrong sign.", "The highest power factor is sought among the dopings of 10¹⁷ to 10²¹ per cm³ that give the coefficient the carriers' own sign, and leave the Fermi level within 0.5 eV of the gap.", "Doping only moves the Fermi level in the static crystal's bands, which is crude at 10²¹ per cm³. Phonon drag and polarons are left out, and whether the crystal can be so doped or so heated isn't calculated."], "caution": "Some of these results are doubtful; see the notes after them.", "structure": {"cell": {"a": 8.365, "b": 5.802, "c": 11.7, "beta": 106.78}, "sites": [["Ba", "4e", 0.2403, 0.0861, 0.3521], ["Pt", "2a", 0, 0, 0], ["Pt", "2b", 0.5, 0, 0], ["Pt", "4e", 0.3384, 0.5161, 0.1613], ["P", "4e", 0.0693, 0.1207, 0.5699], ["P", "4e", 0.2757, 0.6158, 0.5829], ["P", "4e", 0.4551, 0.1522, 0.1746]], "relaxed_in": "r²SCAN", "starting_structure": "a calculated one from the Materials Project"}, "values": {"net_doping_per_cm3": [1e+18, 1e+19, 1e+20, 1e+21], "seebeck_coefficient_microvolt_per_K": {"300 K": [-544, -348, -170, -54], "600 K": [-174, -431, -255, -89], "900 K": [16, -151, -287, -111]}, "seebeck_coefficient_with_scattering_by_density_of_states_microvolt_per_K": {"300 K": [-474, -279, -109, -53], "600 K": [150, -340, -203, -88], "900 K": [127, 6, -243, -111]}, "seebeck_coefficient_by_axis_microvolt_per_K": {"best conducting": {"300 K": [-538, null, -183, -62], "600 K": [-132, -444, -271, -102], "900 K": [47, -130, -303, -126]}, "second": {"300 K": [-556, null, -167, -42], "600 K": [-233, -432, -245, -70], "900 K": [103, -207, -277, -88]}, "third": {"300 K": [-533, -335, -148, -55], "600 K": [-179, -399, -235, -87], "900 K": [-202, -124, -264, -105]}}, "conductivity_over_relaxation_time_1e18_per_ohm_m_s": {"300 K": [0.032, 0.31, 3.0, 24], "600 K": [0.067, 0.28, 2.7, 24], "900 K": [0.55, 0.59, 2.5, 23]}, "conductivity_over_relaxation_time_by_axis_1e18_per_ohm_m_s": {"best conducting": {"300 K": [0.037, 0.37, 3.7, 35], "600 K": [0.093, 0.37, 3.6, 36], "900 K": [0.84, 0.88, 3.7, 36]}, "second": {"300 K": [0.037, 0.37, 3.4, 25], "600 K": [0.062, 0.31, 3.0, 23], "900 K": [0.48, 0.52, 2.6, 21]}, "third": {"300 K": [0.021, 0.21, 1.9, 11], "600 K": [0.045, 0.16, 1.5, 11], "900 K": [0.32, 0.37, 1.3, 11]}}, "undoped_seebeck_coefficient_microvolt_per_K": {"300 K": 208, "600 K": 89, "900 K": 36}, "undoped_seebeck_coefficient_with_scattering_by_density_of_states_microvolt_per_K": {"300 K": 648, "600 K": 295, "900 K": 138}, "undoped_seebeck_coefficient_by_axis_microvolt_per_K": {"best conducting": {"300 K": 312, "600 K": 137, "900 K": 68}, "second": {"300 K": 263, "600 K": 202, "900 K": 130}, "third": {"300 K": -100, "600 K": -218, "900 K": -200}}, "undoped_conductivity_over_relaxation_time_1e18_per_ohm_m_s": {"300 K": 0.00026, "600 K": 0.065, "900 K": 0.55}, "undoped_conductivity_over_relaxation_time_by_axis_1e18_per_ohm_m_s": {"best conducting": {"300 K": 0.00035, "600 K": 0.094, "900 K": 0.84}, "second": {"300 K": 0.00026, "600 K": 0.062, "900 K": 0.49}, "third": {"300 K": 0.00016, "600 K": 0.038, "900 K": 0.31}}, "undoped_carriers_of_each_sign_per_cm3": {"300 K": 2900000000000000.0, "600 K": 9.4e+17, "900 K": 9.7e+18}, "fermi_level_above_the_conduction_band_bottom_eV": {"300 K": [-0.1, -0.03, 0.04, 0.2], "600 K": [-0.23, -0.14, -0.01, 0.19], "900 K": [-0.26, -0.22, -0.07, 0.18]}, "conductivity_mass_in_electron_masses": {"300 K": [0.89, 0.89, 0.94, 1.2], "600 K": [1.0, 1.0, 1.1, 1.2], "900 K": [1.1, 1.1, 1.1, 1.2]}, "seebeck_mass_in_electron_masses": {"300 K": [1.5, 1.5, 1.6, 1.8], "600 K": [1.6, 1.6, 1.6, 1.6], "900 K": [1.6, 1.6, 1.6, 1.4]}, "highest_power_factor_over_relaxation_time_1e10_W_per_m_K2_s": {"300 K": 9.1, "600 K": 23, "900 K": 33}, "doping_at_that_power_factor_per_cm3": {"300 K": 2e+20, "600 K": 4e+20, "900 K": 5e+20}, "seebeck_coefficient_at_that_power_factor_microvolt_per_K": {"300 K": -128, "600 K": -149, "900 K": -166}, "gap_of_these_bands_eV": 0.45}, "ground_state": {"method": "r²SCAN", "program": "dft", "energy_above_hull_meV_per_atom": 0, "magnetic_order": "none"}, "notes_on_the_results": {"notes": ["The bands are r²SCAN's, corrected by a fit to HSE06's own levels at 34 k-points. Near the edges the fit misses a point that is left out of it by about 7 meV, on average.", "The bands have a gap of 0.45 eV, against a gap of 0.17 eV in r²SCAN with spin–orbit coupling. HSE06 was made self-consistent on a thin k-mesh, which can widen a narrow gap by about 0.05 eV.", "Within 0.3 eV of their bottom, the conduction bands have minima at the zone-boundary point k = (0.5, 0.5, 0) (one valley, shared by 2 bands). Here k is in the reciprocal axes of the conventional cell. Valleys with a barrier of under 15 meV between them count as one. Where two bands cross, the interpolation can make the crossing look like a valley.", "The sums count the calculated bands' states within 1.2 eV of the band edges, with BoltzTraP2's limit on the Fermi function's argument (fd._FD_XMAX) set to 60. For the second set, our script finds the mean squared velocity at each energy in bins of 0.005 meV, on up to eight randomly shifted k-meshes.", "BoltzTraP2 interpolated the bands from 1,482 k-points that symmetry leaves distinct, and misses further points near the edges by about 1 meV. The crystal's lattice planes lie up to 11.2 Å apart, so each k-point near a band edge was put on a line of 16 across the zone, at right angles to those planes. As a check, the sums were repeated with lines of half as many, and with a Fourier series that is smoother from one line to the next, each time with other random shifts. That changes the given tables of Seebeck coefficients and conductivities by 2% or less, with a coefficient's size taken as at least 86 μV/K and at most 500. Any that it changes by over 5%, or doesn't give, is null, as is an axis's coefficient wherever its conductivity is. So is any mass or power factor that rests on one, or itself changes by over 10%, or whose best doping isn't settled.", "The undoped crystal's own electrons and holes change the coefficient by 10 μV/K or more up to 10¹⁹ per cm³ at 600 K and up to 10²⁰ at 900 K, and the second set's often at heavier doping and lower temperature too. Those values, of which some even have their sign reversed, hang on the gap, and on giving electrons and holes the same relaxation time.", "The remaining notes are on the crystal's structure and ground state.", "In r²SCAN, a gap as narrow as this crystal's is often half the real one, or less."]}, "run_times": {"this_property": ["r²SCAN+SOC single point with band energies, 11 runs (24 atoms, 36 k-points): from 22 s (bands at 4 k-points) to 1.9 min (bands at 62 k-points) on 16 vCPUs (AMD EPYC), summing to 12 min.", "Gaussian-process model of a hybrid's correction to the bands, 3 runs: 2 s each on 4 vCPUs (AMD EPYC), summing to 6 s.", "HSE06+SOC single point with band energies, 5 runs (24 atoms, 9 k-points, bands at 6 k-points, light settings): 1.9 to 2.2 min each on 32 vCPUs (AMD EPYC), summing to 10 min.", "r²SCAN+SOC single point with band energies, 18 runs (24 atoms, 36 k-points): from 82 s (bands at 62 k-points) to 6.0 min (bands at 63 k-points) on 16 vCPUs (Intel Xeon), summing to 49 min.", "BoltzTraP2, band interpolation and Boltzmann transport, 3 runs (24 atoms, 12 bands): from 8 s (746 irreducible k-points) to 16 s (1,482 irreducible k-points) on 4 vCPUs (AMD EPYC), summing to 39 s.", "BoltzTraP2, band interpolation and search for valleys (24 atoms, 12 bands, 361 irreducible k-points): 3 s on 4 vCPUs (AMD EPYC).", "Together these used 22 vCPU-hours."]}}